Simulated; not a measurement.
{"formula": "Mn4Co3Ni", "space_group": "P4/mmm", "property": "electric field gradients and quadrupole couplings", "method": {"name": "r²SCAN", "program": "our DFT code", "known_error": "In our tests on 74 crystals, none a known magnet or with a U, 83 quadrupole couplings lay typically 10% from the measured ones, but small ones can be far off, and in four salts with nearly degenerate d orbitals Fe's Mössbauer splittings were mostly 1.6 to 3 times too large."}, "notes": ["The gradients are for atoms at rest. Vzz is the tensor's principal value of largest size. A coupling is the size of eQVzz/h, for the isotope's tabulated quadrupole moment Q (Stone, IAEA, INDC(NDS)-0833, 2021). A site's number counts its element's sites in the structure's order.", "The gradient at Ni is less sure than the known error says. In our repeats of gradients over 0.3 × 10²¹ V/m² that passed our other checks, our DFT code's and VASP's sizes differed by over a quarter at 17 of 48 sites of Ni and 12 of 44 of Ir, against 4% of all others.", "The gradients are those of the magnetic state, whose order, uneven filling of the orbitals or slight distortion can give a site a gradient or an asymmetry that the structure's symmetry forbids. Where it makes a site's atoms differ, the largest is given. An NQR line leaves out the hyperfine field of that order, which would split it.", "The remaining notes are on the crystal's structure and ground state.", "r²SCAN puts the magnetic metals Cr, Fe and Co too low in energy beside many of their compounds, so one that has been made can seem unstable, most of all where that element is among its competing phases.", "r²SCAN can give a metal moments that are too large, or that the real one lacks, and can choose the wrong order.", "r²SCAN's large moments on Mn made several metals' volumes over 5% too large in our tests."], "caution": "Some of these results are doubtful; see the notes after them.", "values": {"sites": {"Mn1": {"Vzz_1e21_V_per_m2": -0.28, "asymmetry": 0.0, "isotope": "55Mn", "quadrupole_coupling_size_MHz": 2.21, "highest_NQR_line_MHz": 0.664}, "Mn2": {"Vzz_1e21_V_per_m2": 0.22, "asymmetry": 0.0, "isotope": "55Mn", "quadrupole_coupling_size_MHz": 1.76, "highest_NQR_line_MHz": 0.528}, "Co1": {"Vzz_1e21_V_per_m2": -0.69, "asymmetry": 0.0, "Vzz_axis": "along c", "isotope": "59Co", "quadrupole_coupling_size_MHz": 7.05, "highest_NQR_line_MHz": 1.51}, "Co2": {"Vzz_1e21_V_per_m2": 1.09, "asymmetry": 0.0, "Vzz_axis": "along c", "isotope": "59Co", "quadrupole_coupling_size_MHz": 11.0, "highest_NQR_line_MHz": 2.36}, "Ni": {"Vzz_1e21_V_per_m2": -1.76, "asymmetry": 0.0, "isotope": "61Ni", "quadrupole_coupling_size_MHz": 6.89, "highest_NQR_line_MHz": 3.44}}}, "structure": {"cell": {"a": 2.859, "c": 11.462}, "sites": [["Mn", "2g", 0, 0, 0.1233], ["Mn", "2g", 0, 0, 0.3701], ["Co", "1c", 0.5, 0.5, 0], ["Co", "2h", 0.5, 0.5, 0.2464], ["Ni", "1d", 0.5, 0.5, 0.5]], "relaxed_in": "r²SCAN", "starting_structure": "a guess, made by putting other elements into another crystal's structure, and relaxing or resizing it with learned potentials"}, "ground_state": {"method": "r²SCAN", "program": "our DFT code", "energy_above_hull_meV_per_atom": 50, "magnetic_order": "ferromagnetic"}, "notes_on_the_results": {"notes": ["By Löwdin's projections, Co1's d orbitals hold 7.85 electrons, and dxy + dx²−y² − (dxz + dyz)/2 − dz² is −0.01, with z along the axis of Vzz; Co2's d orbitals hold 7.87 electrons, and dxy + dx²−y² − (dxz + dyz)/2 − dz² is +0.01, with z along the axis of Vzz. These counts move charge from anions to cations, so they compare only between sites with like neighbours, and to about 0.03 electron. A positive imbalance makes Vzz more positive, but uneven p orbitals, which aren't counted, often outweigh it.", "At Mn1, Mn2 and Ni, a coarser mesh of k-points may change the gradient by up to a quarter, or by 0.04 × 10²¹ V/m² where it is small."]}, "run_times": {"this_property": ["Our DFT code, r²SCAN single point with electric field gradients, 2 runs (8 atoms, spin-polarised): 39 s (1,936 k-points) and 74 s (3,920 k-points) on 16 vCPUs (AMD EPYC).", "Our DFT code, r²SCAN single point (8 atoms, 864 k-points, spin-polarised): 93 s on 4 vCPUs (AMD EPYC).", "Together these used 36 vCPU-minutes."]}}